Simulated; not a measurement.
{"material": "MoTe₂ on MoO₃", "family": "stacked monolayers of unlike semiconductors", "design": {"first": "MoO3", "second": "MoTe2"}, "what": "The band offsets of one monolayer on another. The barrier for an electron is the second sheet's conduction edge less the first's, and for a hole the first's valence edge less the second's. Where a sheet's two faces are of different elements, the one named last faces the other sheet. A polar sheet's free structure may be given either way up. No sheet's stability was tested. Structures are Cartesian, in Å.", "method": "The programs are VASP 6.6.1 (our patched build r9) and our DFT code, both without spin polarisation. Each free sheet is relaxed in r²SCAN+rVV10 in VASP, within its structure type, after a rough relaxation in PBEsol. Its band edges against the vacuum are from HSE06 in VASP, plus a shift by spin–orbit coupling. Its r²SCAN edges, which are given for comparison, are also VASP's, without the coupling. For MoO₃, the spin–orbit shift is from r²SCAN in VASP. For MoTe₂, the spin–orbit shift is from r²SCAN in VASP. A slightly strained common cell gives the spacing, the binding and the dipole that joining makes, which is added to the offsets. The stack is relaxed in r²SCAN+rVV10 in VASP, with no dipole correction, and then in our DFT code, with a dipole correction, to forces of 0.03 eV/Å. Its binding and dipole are from single points in r²SCAN+rVV10 in our DFT code, with a dipole correction and without spin–orbit coupling. The common cell stands for a twisted or incommensurate stack, on which the spacing and binding depend. The sheets' mixing of states and screening of each other are left out, as are excitons, and an alloy is one ordered cell. The check against measurements used only VASP, with spin–orbit shifts from r²SCAN, so the steps in our DFT code are untested against measurement.", "check_against_measurements": {"summary": "No barrier for electrons was scored against a measurement in this family. Five between dichalcogenides of Mo, W or Pt were missed by 0.07 eV on average (Baranowski 2017, Li 2021, Catanzaro 2023, Zhao 2024, Zhang 2025). The one that was found for another sheet, from MoS₂ into BN, is converted from two measurements for holes that disagree (Xing 2020, Huberich 2026), and the calculation is 1.3 eV under their mean. The barrier for holes failed its check, mostly through doubtful measurements that it missed by up to 2.8 eV, as from WSe₂ into SnS₂ (Zribi 2019). It was 0.4 to 0.5 eV too small into BN from three dichalcogenides (Ulstrup 2019, Sushko 2020, Magorrian 2022), and 0.4 too large from MoSe₂ into PbI₂ (Xiao 2020). From WS₂ into GaS it is 0.97 eV, against 0.58 for stoichiometric GaS and 0.92 for a sulphur-poor film (Lu 2021). The least change below is a guess from those misses. No binding energy was checked.", "properties": {"barrier for electrons": {"bar": "unchecked", "least_change_taken_as_resolved": "0.6 eV"}}, "failed": {"barrier for holes": "an error in a change of 1.12 eV, against a bar of 0.35 and 1.07 for predicting no change, mostly through three doubtful measurements among nine"}}, "caution": "Some of these results are doubtful; see the notes after them.", "first": {"name": "MoO3", "formula": "MoO3", "structure_type": "a double layer of distorted octahedra, as in α-MoO₃", "edges_against_the_facing_vacuum_eV": {"r2SCAN": {"valence": -8.872, "conduction": -6.752}, "HSE06": {"valence": -9.577, "conduction": -6.537}, "HSE06_with_spin_orbit_shift": {"valence": -9.576, "conduction": -6.539}}, "edges_in_this_cell's_zone": ["1.18 Å⁻¹ from Γ", "Γ"], "gap_eV": 3.037, "least_direct_gap_eV": 4.009, "vacuum_rise_from_far_to_facing_side_eV": 0.0, "before_relaxing": {"symbols": ["Mo", "O", "Mo", "O", "O", "O", "O", "O"], "cell": [[3.697, 0.0, 0.0], [0.0, 3.962, 0.0], [0.0, 0.0, 20.131664]], "positions": [[2.77275, 0.33677, 8.661814], [0.92425, 0.007528, 9.180178], [0.92425, 3.62523, 11.46985], [2.77275, 2.064598, 8.844766], [2.77275, 3.954472, 10.951486], [2.77275, 0.137878, 7.0], [0.92425, 1.897402, 11.286898], [0.92425, 3.824122, 13.131664]]}, "relaxed": {"symbols": ["Mo", "O", "Mo", "O", "O", "O", "O", "O"], "cell": [[3.667456, 0.0, 0.0], [0.0, 3.869042, 0.0], [0.0, 0.0, 20.28206]], "positions": [[2.750592, 0.274775, 8.664203], [0.916864, -0.008938, 9.208297], [0.916864, 3.594267, 11.617857], [2.750592, 2.016158, 8.907347], [2.750592, 3.877981, 11.073763], [2.750592, 0.137894, 7.0], [0.916864, 1.852884, 11.374713], [0.916864, 3.731148, 13.28206]]}}, "second": {"name": "MoTe2", "formula": "MoTe2", "structure_type": "trigonal prisms, like MoS₂", "edges_against_the_facing_vacuum_eV": {"r2SCAN": {"valence": -5.036, "conduction": -3.867}, "HSE06": {"valence": -5.216, "conduction": -3.713}, "HSE06_with_spin_orbit_shift": {"valence": -5.084, "conduction": -3.716}}, "edges_in_this_cell's_zone": ["K", "K"], "gap_eV": 1.367, "least_direct_gap_eV": 1.367, "vacuum_rise_from_far_to_facing_side_eV": 0.0, "before_relaxing": {"symbols": ["Te", "Mo", "Te"], "cell": [[3.5894, 0.0, 0.0], [-1.7947, 3.108512, 0.0], [0.0, 0.0, 17.58497]], "positions": [[0.0, 2.072341, 7.0], [0.0, 0.0, 8.792485], [0.0, 2.072341, 10.58497]]}, "relaxed": {"symbols": ["Te", "Mo", "Te"], "cell": [[3.542262, 0.0, 0.0], [-1.771131, 3.067689, 0.0], [0.0, 0.0, 17.591053]], "positions": [[-0.0, 2.045126, 7.0], [-0.0, 0.0, 8.795526], [-0.0, 2.045126, 10.591053]]}}, "alignment": null, "barriers_from_first_into_second_eV": null, "stack": {"principal_strains": [[0.029, -0.0169], [0.0178, -0.0267]], "spacing_A": 3.04, "rigid_binding_meV_per_A2": 14.22, "rise_of_second_sheet_by_the_dipole_eV": null, "before_relaxing": {"symbols": ["Mo", "O", "Mo", "O", "O", "O", "O", "O", "Mo", "O", "Mo", "O", "O", "O", "O", "O", "Mo", "O", "Mo", "O", "O", "O", "O", "O", "Mo", "O", "Mo", "O", "O", "O", "O", "O", "Mo", "O", "Mo", "O", "O", "O", "O", "O", "Mo", "O", "Mo", "O", "O", "O", "O", "O", "Te", "Mo", "Te", "Te", "Mo", "Te", "Te", "Mo", "Te", "Te", "Mo", "Te", "Te", "Mo", "Te", "Te", "Mo", "Te", "Te", "Mo", "Te", "Te", "Mo", "Te"], "cell": [[7.210805, 0.0, 0.0], [3.605403, 11.943551, 0.0], [0.0, 0.0, 27.014113]], "positions": [[4.506753, 7.679628, 8.664203], [6.309455, 7.971564, 9.208297], [6.309454, 4.263923, 11.617857], [4.506753, 5.887772, 8.907347], [4.506753, 3.971986, 11.073763], [4.506753, 7.820477, 7.0], [6.309454, 6.055779, 11.374713], [6.309454, 4.123074, 13.28206], [4.506753, 3.698444, 8.664203], [6.309454, 3.990381, 9.208297], [6.309454, 0.282739, 11.617857], [4.506753, 1.906589, 8.907347], [8.112156, 11.934353, 11.073763], [4.506753, 3.839293, 7.0], [6.309454, 2.074595, 11.374713], [6.309454, 0.141891, 13.28206], [8.112156, 7.679628, 8.664203], [2.704052, 7.971564, 9.208297], [2.704052, 4.263923, 11.617857], [8.112156, 5.887772, 8.907347], [8.112156, 3.971986, 11.073763], [8.112156, 7.820477, 7.0], [2.704052, 6.055779, 11.374713], [2.704052, 4.123074, 13.28206], [8.112156, 3.698444, 8.664203], [2.704052, 3.990381, 9.208297], [2.704052, 0.282739, 11.617857], [0.901351, 1.906589, 8.907347], [4.506753, 11.934353, 11.073763], [8.112156, 3.839293, 7.0], [2.704052, 2.074595, 11.374713], [2.704052, 0.141891, 13.28206], [4.506753, 11.660812, 8.664203], [2.704052, 0.009197, 9.208297], [6.309455, 8.245106, 11.617857], [4.506753, 9.868956, 8.907347], [4.506753, 7.953169, 11.073763], [4.506753, 11.80166, 7.0], [6.309455, 10.036962, 11.374713], [6.309455, 8.104258, 13.28206], [8.112156, 11.660812, 8.664203], [6.309454, 0.009197, 9.208297], [2.704052, 8.245106, 11.617857], [8.112156, 9.868956, 8.907347], [8.112156, 7.953169, 11.073763], [8.112156, 11.80166, 7.0], [9.914857, 10.036962, 11.374713], [2.704052, 8.104258, 13.28206], [7.520805, 8.132367, 20.014113], [9.323506, 9.127663, 18.218587], [7.520805, 8.132367, 16.42306], [5.718104, 5.14648, 20.014113], [7.520805, 6.141775, 18.218587], [5.718104, 5.14648, 16.42306], [3.915403, 2.160592, 20.014113], [5.718104, 3.155888, 18.218587], [3.915403, 2.160592, 16.42306], [5.718104, 11.118255, 20.014113], [3.915402, 0.17, 18.218587], [5.718104, 11.118255, 16.42306], [3.915403, 8.132367, 20.014113], [5.718104, 9.127663, 18.218587], [3.915403, 8.132367, 16.42306], [2.112701, 5.14648, 20.014113], [3.915403, 6.141775, 18.218587], [2.112701, 5.14648, 16.42306], [7.520805, 2.160592, 20.014113], [2.112701, 3.155888, 18.218587], [7.520805, 2.160592, 16.42306], [9.323506, 11.118255, 20.014113], [0.31, 0.17, 18.218587], [9.323506, 11.118255, 16.42306]]}, "relaxed": {"symbols": ["Mo", "O", "Mo", "O", "O", "O", "O", "O", "Mo", "O", "Mo", "O", "O", "O", "O", "O", "Mo", "O", "Mo", "O", "O", "O", "O", "O", "Mo", "O", "Mo", "O", "O", "O", "O", "O", "Mo", "O", "Mo", "O", "O", "O", "O", "O", "Mo", "O", "Mo", "O", "O", "O", "O", "O", "Te", "Mo", "Te", "Te", "Mo", "Te", "Te", "Mo", "Te", "Te", "Mo", "Te", "Te", "Mo", "Te", "Te", "Mo", "Te", "Te", "Mo", "Te", "Te", "Mo", "Te"], "cell": [[7.210805, 0.0, 0.0], [3.605403, 11.943551, 0.0], [0.0, 0.0, 27.022832]], "positions": [[4.433761, 7.699858, 8.719672], [6.23698, 8.041296, 9.300288], [6.255046, 4.372383, 11.624097], [4.440167, 5.969625, 8.911429], [4.450323, 4.065695, 11.044171], [4.430176, 7.897486, 7.064841], [6.245315, 6.118197, 11.506811], [6.27117, 4.103514, 13.278415], [4.448374, 3.717807, 8.681789], [6.250638, 4.064605, 9.257597], [6.254324, 0.41172, 11.630911], [4.447098, 1.98588, 8.86539], [8.054975, 12.018575, 11.064326], [4.449005, 3.930624, 7.028697], [6.249612, 2.140174, 11.384641], [6.267693, 0.292113, 13.302922], [8.039138, 7.699847, 8.719679], [2.631581, 8.041297, 9.300289], [2.649659, 4.372388, 11.624086], [8.045575, 5.96963, 8.911431], [8.055725, 4.065692, 11.04417], [8.035583, 7.897487, 7.064834], [2.639912, 6.118194, 11.506806], [2.665767, 4.103512, 13.278428], [8.053773, 3.717803, 8.681787], [2.645229, 4.064602, 9.25759], [2.648909, 0.411719, 11.630892], [0.841684, 1.985871, 8.865385], [4.449573, 12.018577, 11.064325], [8.054407, 3.930624, 7.028698], [2.644211, 2.140172, 11.38464], [2.662292, 0.292113, 13.302943], [4.447552, 11.672327, 8.685802], [2.644935, 0.078294, 9.253348], [6.228251, 8.370495, 11.678311], [4.442597, 9.946253, 8.914391], [4.429911, 8.043836, 11.10405], [4.447807, 11.842291, 7.027883], [6.242956, 10.109378, 11.487903], [6.195149, 8.194258, 13.345361], [8.052963, 11.67233, 8.685805], [6.250339, 0.078287, 9.253349], [2.622849, 8.37049, 11.678319], [8.047999, 9.946247, 8.914392], [8.035312, 8.043838, 11.104053], [8.053206, 11.842294, 7.027877], [9.848359, 10.109381, 11.487897], [2.589749, 8.194258, 13.345352], [7.654006, 7.995686, 19.978889], [9.458137, 8.961381, 18.172157], [7.658973, 7.988682, 16.370247], [5.841652, 4.989579, 19.964253], [7.644633, 5.986273, 18.1805], [5.837912, 5.033302, 16.368462], [4.043126, 2.018606, 19.92827], [5.846191, 2.99555, 18.133305], [4.044696, 2.023859, 16.3172], [5.843372, 10.993272, 19.939662], [4.039666, 0.009815, 18.129304], [5.840956, 10.950663, 16.340685], [4.048606, 7.99568, 19.978885], [5.852734, 8.961374, 18.172159], [4.053574, 7.988675, 16.370251], [2.236259, 4.989576, 19.964254], [4.039235, 5.986277, 18.180499], [2.232519, 5.033299, 16.368459], [7.648529, 2.018607, 19.928268], [2.2408, 2.995548, 18.133302], [7.6501, 2.023861, 16.317201], [9.448767, 10.993271, 19.939665], [0.434266, 0.009813, 18.129305], [9.446351, 10.950663, 16.340679]]}}, "notes_on_the_results": {"warnings": ["Whatever its alignment is said to be, the junction has next to no gap, by HSE06's or r²SCAN's edges or at the k-points of the strained stack. Electrons can then cross between the sheets, which the stack's coarse k-mesh counts badly, so the dipole, the barriers and the type of alignment are unreliable."], "why_null": "Values of alignment, barriers_from_first_into_second_eV and rise_of_second_sheet_by_the_dipole_eV that aren't known to be sound are left out."}, "run_times": ["relaxation in r²SCAN+rVV10, in our DFT code (72 atoms): 446 s on 8 vCPUs (Intel Xeon).", "single point in r²SCAN+rVV10, in our DFT code, 3 runs (24 to 72 atoms): 32 to 171 s each on 8 vCPUs (Intel Xeon)."]}